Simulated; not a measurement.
{"material": "amorphous Nb₀.₇Ga₀.₃O₂.₂ on Si", "family": "amorphous insulators on silicon, germanium and other cubic channels", "design": {"channel": "Si", "host": "Nb", "guest": "Ga", "share": 0.3, "nitrogen": 0}, "what": "one periodic stack of amorphous Nb₀.₇Ga₀.₃O₂.₂ and Si(001), with two interfaces", "formula": "Ga11Nb25O95Si88", "method": "A stack is periodic, with two abrupt interfaces on Si(001), and has no native oxide, interlayer, hydrogen or fixed charge. The insulator has just enough extra anions to take the electrons of the faces' cut bonds. The insulator was melted and quenched between the faces by the learned potential PET-MAD, with every mass set to 25 u, under restraints that keep the channel whole, its back bonds free of anions, the anions apart and the film unpolarised. Then r²SCAN relaxed it for up to about eight steps at one k-point, with the channel's inner planes held, and lined up the two sides by the potentials at their atoms. The insulator's edges are medians over 6 cells of the glass alone, which PET-MAD quenched and r²SCAN relaxed. They are from PBE0 with 1/ε∞ of exact exchange, in one snapshot of PET-MAD's zero-point and 300 K vibrations. The channel's edges are HSE06's at r²SCAN's lattice, with the valence edge raised as spin–orbit coupling raises r²SCAN's. The code is our DFT code, but for the channel's lattice and spin–orbit shift and the glass's ε∞, which are VASP's.", "check_against_measurements": {"summary": "This method failed its check, against internal photoemission from one group on 12 channels and photoemission from seven groups on silicon. Between channels, a change in the insulator's conduction edge over the channel's valence edge was 0.68 eV off (root mean square), where 0.5 was allowed and predicting no change gives 0.70. A change of insulator was 0.69 eV off for electrons, against 0.64, and 0.87 for holes, against 0.92. Without silica, both were about twice as far off as predicting no change. Against internal photoemission, the conduction edges of insulators other than silica lay 0.5 eV too low on silicon, on average, and 0.5 eV too high on germanium. Barriers for holes were 0.7 eV too high on average, and Al₂O₃'s and HfO₂'s on silicon 0.9 to 2.3 eV too high. Nine of the alloy channels weren't compared, SiGe among them. The channel's gap, which the barrier for electrons subtracts, is unchecked, as are the density, the permittivity and the bonds.", "properties": {}}, "caveats": ["The potential feels no long-range field, and it sets where the ions near the interface end up, and so the interface's dipole. Melting eight pairs again in r²SCAN moved their mean barriers by up to 0.7 eV, and the standard errors leave that out.", "A stack has a gap if r²SCAN gives it over 0.3 eV at its one k-point. The others are averaged in, and the mean is unsound if they are the majority.", "By our own rule, a cell is partly crystallised if its cations' strongest Bragg peak is over half a perfect crystal's. Glassy ones have 0.15 to 0.4 of it, and some lie between.", "The hybrid's gaps of these glasses can miss those of real films by about 2 eV either way. Silica's is 9.9 eV against a measured 8.9 (Afanas'ev and Stesmans, 2000)."], "this_stack": {"electron_barrier_ev": 1.057, "hole_barrier_ev": 3.492, "r2scan_gap_at_one_k_point_ev": 0.059}, "mean_of_all_stacks": {"electron_barrier_ev": 0.532, "hole_barrier_ev": 4.018, "percent_with_a_gap": 50.0}, "partly_crystallised": false, "strongest_bragg_peak_of_the_cations": 0.262, "mean_atom_of_the_channel_faces": {"bonds_to_insulator_anions": 2.062, "bonds_to_insulator_cations": 0.0, "bonds_along_the_face": 0.0, "share_with_under_four_bonds": 0.0}, "largest_force_left_ev_angstrom": 0.071, "quench_ps": 14.1, "structure_from_learned_potential": {"lattice_angstrom": [[10.88, 0.0, 0.0], [0.0, 10.88, 0.0], [0.0, 0.0, 35.363]], "sites_fractional": [["Si", 0.0191, 0.0131, 0.3804], ["Si", 0.2118, 0.2242, 0.3813], ["Si", 0.9511, 0.4753, 0.3848], ["Si", 0.2664, 0.7005, 0.4045], ["Si", 0.5543, 0.0627, 0.3901], ["Si", 0.7599, 0.2625, 0.3768], ["Si", 0.5282, 0.5195, 0.3825], ["Si", 0.7278, 0.7242, 0.3852], ["Si", 0.1114, 0.3789, 0.3477], ["Si", 0.3817, 0.1282, 0.3505], ["Si", 0.1193, 0.8612, 0.3469], ["Si", 0.3779, 0.6338, 0.3498], ["Si", 0.6243, 0.3794, 0.3423], ["Si", 0.8804, 0.1253, 0.3437], ["Si", 0.6292, 0.888, 0.3528], ["Si", 0.8628, 0.6207, 0.3437], ["Si", 0.0015, 0.2526, 0.3062], ["Si", 0.2583, 0.9931, 0.3109], ["Si", 0.995, 0.7453, 0.3069], ["Si", 0.2491, 0.5035, 0.3107], ["Si", 0.4957, 0.2496, 0.3075], ["Si", 0.7505, 0.9982, 0.3085], ["Si", 0.5028, 0.7601, 0.3108], ["Si", 0.7471, 0.4996, 0.3044], ["Si", 0.125, 0.125, 0.2692], ["Si", 0.375, 0.375, 0.2692], ["Si", 0.125, 0.625, 0.2692], ["Si", 0.375, 0.875, 0.2692], ["Si", 0.625, 0.125, 0.2692], ["Si", 0.875, 0.375, 0.2692], ["Si", 0.625, 0.625, 0.2692], ["Si", 0.875, 0.875, 0.2692], ["Si", 0.0, 0.0, 0.2307], ["Si", 0.25, 0.25, 0.2307], ["Si", 0.0, 0.5, 0.2307], ["Si", 0.25, 0.75, 0.2307], ["Si", 0.5, 0.0, 0.2307], ["Si", 0.75, 0.25, 0.2307], ["Si", 0.5, 0.5, 0.2307], ["Si", 0.75, 0.75, 0.2307], ["Si", 0.125, 0.375, 0.1923], ["Si", 0.375, 0.125, 0.1923], ["Si", 0.125, 0.875, 0.1923], ["Si", 0.375, 0.625, 0.1923], ["Si", 0.625, 0.375, 0.1923], ["Si", 0.875, 0.125, 0.1923], ["Si", 0.625, 0.875, 0.1923], ["Si", 0.875, 0.625, 0.1923], ["Si", 0.0, 0.25, 0.1538], ["Si", 0.25, 0.0, 0.1538], ["Si", 0.0, 0.75, 0.1538], ["Si", 0.25, 0.5, 0.1538], ["Si", 0.5, 0.25, 0.1538], ["Si", 0.75, 0.0, 0.1538], ["Si", 0.5, 0.75, 0.1538], ["Si", 0.75, 0.5, 0.1538], ["Si", 0.125, 0.125, 0.1154], ["Si", 0.375, 0.375, 0.1154], ["Si", 0.125, 0.625, 0.1154], ["Si", 0.375, 0.875, 0.1154], ["Si", 0.625, 0.125, 0.1154], ["Si", 0.875, 0.375, 0.1154], ["Si", 0.625, 0.625, 0.1154], ["Si", 0.875, 0.875, 0.1154], ["Si", 0.9991, 0.0015, 0.0751], ["Si", 0.2489, 0.2485, 0.0757], ["Si", 0.9999, 0.5026, 0.0771], ["Si", 0.2447, 0.7514, 0.0764], ["Si", 0.4992, 0.0027, 0.0765], ["Si", 0.7521, 0.2457, 0.078], ["Si", 0.4976, 0.5053, 0.0768], ["Si", 0.7443, 0.752, 0.0769], ["Si", 0.1192, 0.3752, 0.0382], ["Si", 0.3775, 0.1245, 0.0365], ["Si", 0.1189, 0.8704, 0.036], ["Si", 0.3693, 0.63, 0.0375], ["Si", 0.6273, 0.3732, 0.0429], ["Si", 0.8703, 0.1261, 0.0361], ["Si", 0.6185, 0.8758, 0.0374], ["Si", 0.8704, 0.6261, 0.0401], ["Si", 0.9693, 0.279, 0.9993], ["Si", 0.2633, 0.9817, 0.0003], ["Si", 0.9641, 0.766, 0.9987], ["Si", 0.27, 0.4757, 0.0019], ["Si", 0.4911, 0.2763, 0.0018], ["Si", 0.7611, 0.9798, 0.9988], ["Si", 0.4686, 0.7772, 0.999], ["Si", 0.7625, 0.4804, 0.0043], ["O", 0.8144, 0.466, 0.8209], ["O", 0.7242, 0.9466, 0.8455], ["O", 0.223, 0.3894, 0.7953], ["O", 0.6235, 0.6242, 0.3983], ["O", 0.4688, 0.2306, 0.6939], ["O", 0.2786, 0.7349, 0.5201], ["Ga", 0.2601, 0.8938, 0.6328], ["O", 0.7997, 0.4391, 0.6397], ["O", 0.0753, 0.5907, 0.8337], ["O", 0.23, 0.4923, 0.9579], ["Nb", 0.3597, 0.3687, 0.6902], ["O", 0.4615, 0.9779, 0.734], ["O", 0.2404, 0.4167, 0.5745], ["O", 0.4771, 0.4501, 0.4217], ["O", 0.4242, 0.3338, 0.8801], ["O", 0.4694, 0.4809, 0.9321], ["O", 0.286, 0.7928, 0.4399], ["O", 0.6719, 0.1838, 0.8938], ["O", 0.2977, 0.3401, 0.6434], ["Ga", 0.3207, 0.6529, 0.6843], ["O", 0.9874, 0.5705, 0.4197], ["O", 0.7513, 0.6994, 0.9174], ["O", 0.1215, 0.1127, 0.3959], ["O", 0.1293, 0.9551, 0.5282], ["Nb", 0.7127, 0.0206, 0.9038], ["O", 0.8165, 0.9504, 0.6996], ["O", 0.1533, 0.335, 0.8957], ["Ga", 0.0303, 0.9336, 0.8834], ["O", 0.945, 0.557, 0.7032], ["Nb", 0.9568, 0.9758, 0.7263], ["O", 0.1397, 0.1723, 0.6051], ["Ga", 0.6974, 0.8387, 0.6826], ["O", 0.2735, 0.5797, 0.8868], ["O", 0.8801, 0.9758, 0.9042], ["Nb", 0.5667, 0.3267, 0.909], ["O", 0.0409, 0.3487, 0.6591], ["O", 0.3625, 0.6974, 0.7355], ["O", 0.7773, 0.7231, 0.6565], ["O", 0.5994, 0.7498, 0.7172], ["O", 0.3662, 0.8802, 0.987], ["Nb", 0.4519, 0.0991, 0.4809], ["O", 0.4899, 0.3516, 0.5528], ["O", 0.8678, 0.8782, 0.9902], ["O", 0.2756, 0.182, 0.541], ["O", 0.5643, 0.1004, 0.5216], ["O", 0.3273, 0.9548, 0.5853], ["Nb", 0.326, 0.4207, 0.4456], ["O", 0.244, 0.2943, 0.4218], ["Nb", 0.5973, 0.6062, 0.9268], ["Nb", 0.1983, 0.0411, 0.5686], ["Ga", 0.7995, 0.57, 0.6723], ["O", 0.5094, 0.0394, 0.4345], ["O", 0.3105, 0.6436, 0.8124], ["Ga", 0.1522, 0.3417, 0.6148], ["O", 0.8494, 0.9505, 0.7731], ["O", 0.0861, 0.7743, 0.8948], ["Nb", 0.5683, 0.8247, 0.8494], ["O", 0.9995, 0.9403, 0.8307], ["Nb", 0.3241, 0.3481, 0.5371], ["O", 0.704, 0.0218, 0.9578], ["Nb", 0.2167, 0.8407, 0.4909], ["Nb", 0.2759, 0.5366, 0.7733], ["Nb", 0.8675, 0.3177, 0.6106], ["Ga", 0.3959, 0.8476, 0.7605], ["O", 0.6909, 0.7406, 0.8207], ["O", 0.3842, 0.38, 0.0023], ["O", 0.1307, 0.0665, 0.8898], ["Ga", 0.9579, 0.4636, 0.8442], ["O", 0.2518, 0.5604, 0.4233], ["Nb", 0.0764, 0.4234, 0.7046], ["O", 0.1305, 0.7527, 0.3866], ["Nb", 0.9798, 0.7487, 0.4278], ["Nb", 0.1016, 0.2603, 0.7881], ["Nb", 0.9192, 0.6761, 0.9067], ["O", 0.9761, 0.9226, 0.415], ["Nb", 0.5897, 0.2123, 0.5649], ["O", 0.6857, 0.5397, 0.9702], ["O", 0.5567, 0.2628, 0.9602], ["O", 0.6619, 0.1674, 0.3991], ["O", 0.0278, 0.8226, 0.7271], ["O", 0.0123, 0.3072, 0.8285], ["O", 0.3215, 0.0089, 0.6655], ["O", 0.1965, 0.0457, 0.9645], ["O", 0.7481, 0.2764, 0.5714], ["O", 0.0526, 0.7673, 0.4738], ["O", 0.223, 0.8607, 0.8409], ["O", 0.2833, 0.4564, 0.4962], ["Ga", 0.0366, 0.0838, 0.6398], ["O", 0.5284, 0.6896, 0.8793], ["O", 0.6893, 0.5102, 0.7075], ["O", 0.8056, 0.7509, 0.425], ["O", 0.893, 0.7468, 0.8583], ["O", 0.5943, 0.5658, 0.7775], ["O", 0.4058, 0.2628, 0.4772], ["O", 0.4032, 0.4635, 0.7445], ["O", 0.0032, 0.3771, 0.5874], ["O", 0.8905, 0.1592, 0.6293], ["O", 0.222, 0.3139, 0.7187], ["O", 0.0226, 0.2291, 0.959], ["O", 0.8532, 0.3643, 0.3987], ["O", 0.049, 0.0867, 0.77], ["Nb", 0.5555, 0.5868, 0.7268], ["O", 0.3331, 0.9858, 0.4898], ["Nb", 0.1934, 0.6882, 0.8544], ["O", 0.9468, 0.5159, 0.8948], ["O", 0.5637, 0.9348, 0.8935], ["O", 0.4645, 0.8543, 0.8092], ["O", 0.668, 0.4547, 0.8977], ["O", 0.5367, 0.1524, 0.6066], ["Nb", 0.1639, 0.9872, 0.8058], ["Ga", 0.9808, 0.6688, 0.7421], ["Ga", 0.7431, 0.5906, 0.7989], ["O", 0.1195, 0.5748, 0.7531], ["O", 0.9828, 0.6975, 0.9584], ["O", 0.8649, 0.3816, 0.9886], ["O", 0.01, 0.3369, 0.7481], ["O", 0.1075, 0.9505, 0.6137], ["O", 0.8677, 0.6987, 0.7792], ["O", 0.2829, 0.74, 0.6445], ["Nb", 0.8416, 0.8539, 0.8156], ["O", 0.5205, 0.7218, 0.9595], ["O", 0.3074, 0.2524, 0.9404], ["O", 0.4486, 0.533, 0.6799], ["O", 0.2259, 0.1422, 0.8131], ["Nb", 0.4677, 0.0511, 0.6876], ["O", 0.5893, 0.9596, 0.6654], ["Nb", 0.1586, 0.1783, 0.929], ["Nb", 0.2921, 0.4193, 0.9114], ["O", 0.2397, 0.9128, 0.7665], ["O", 0.047, 0.065, 0.6902], ["O", 0.2111, 0.5222, 0.6874]]}, "structure_after_r2scan": {"lattice_angstrom": [[10.88, 0.0, 0.0], [0.0, 10.88, 0.0], [0.0, 0.0, 35.363]], "sites_fractional": [["Si", 0.023, 0.0117, 0.3799], ["Si", 0.2142, 0.2256, 0.3828], ["Si", 0.9514, 0.475, 0.3842], ["Si", 0.2679, 0.6954, 0.4046], ["Si", 0.5537, 0.0644, 0.3908], ["Si", 0.7611, 0.2624, 0.3759], ["Si", 0.5299, 0.5191, 0.382], ["Si", 0.73, 0.7247, 0.3852], ["Si", 0.1135, 0.3785, 0.3482], ["Si", 0.3827, 0.1302, 0.3511], ["Si", 0.1214, 0.8599, 0.3461], ["Si", 0.3791, 0.6332, 0.3495], ["Si", 0.6249, 0.3795, 0.3416], ["Si", 0.8826, 0.124, 0.3434], ["Si", 0.63, 0.8894, 0.3534], ["Si", 0.8639, 0.621, 0.3433], ["Si", 0.003, 0.2532, 0.3062], ["Si", 0.2587, 0.9939, 0.311], ["Si", 0.9958, 0.745, 0.3066], ["Si", 0.2497, 0.5031, 0.3106], ["Si", 0.4957, 0.2494, 0.3073], ["Si", 0.7509, 0.9983, 0.3083], ["Si", 0.5041, 0.7603, 0.3107], ["Si", 0.7475, 0.5001, 0.304], ["Si", 0.125, 0.125, 0.2692], ["Si", 0.375, 0.375, 0.2692], ["Si", 0.125, 0.625, 0.2692], ["Si", 0.375, 0.875, 0.2692], ["Si", 0.625, 0.125, 0.2692], ["Si", 0.875, 0.375, 0.2692], ["Si", 0.625, 0.625, 0.2692], ["Si", 0.875, 0.875, 0.2692], ["Si", 0.0, 0.0, 0.2307], ["Si", 0.25, 0.25, 0.2307], ["Si", 0.0, 0.5, 0.2307], ["Si", 0.25, 0.75, 0.2307], ["Si", 0.5, 0.0, 0.2307], ["Si", 0.75, 0.25, 0.2307], ["Si", 0.5, 0.5, 0.2307], ["Si", 0.75, 0.75, 0.2307], ["Si", 0.125, 0.375, 0.1923], ["Si", 0.375, 0.125, 0.1923], ["Si", 0.125, 0.875, 0.1923], ["Si", 0.375, 0.625, 0.1923], ["Si", 0.625, 0.375, 0.1923], ["Si", 0.875, 0.125, 0.1923], ["Si", 0.625, 0.875, 0.1923], ["Si", 0.875, 0.625, 0.1923], ["Si", 0.0, 0.25, 0.1538], ["Si", 0.25, 0.0, 0.1538], ["Si", 0.0, 0.75, 0.1538], ["Si", 0.25, 0.5, 0.1538], ["Si", 0.5, 0.25, 0.1538], ["Si", 0.75, 0.0, 0.1538], ["Si", 0.5, 0.75, 0.1538], ["Si", 0.75, 0.5, 0.1538], ["Si", 0.125, 0.125, 0.1154], ["Si", 0.375, 0.375, 0.1154], ["Si", 0.125, 0.625, 0.1154], ["Si", 0.375, 0.875, 0.1154], ["Si", 0.625, 0.125, 0.1154], ["Si", 0.875, 0.375, 0.1154], ["Si", 0.625, 0.625, 0.1154], ["Si", 0.875, 0.875, 0.1154], ["Si", 0.0006, 1.0, 0.0753], ["Si", 0.2508, 0.2466, 0.0758], ["Si", 0.0018, 0.5006, 0.0772], ["Si", 0.2471, 0.75, 0.0765], ["Si", 0.5009, 0.0006, 0.0764], ["Si", 0.7539, 0.2442, 0.0782], ["Si", 0.4993, 0.5036, 0.077], ["Si", 0.7466, 0.75, 0.0769], ["Si", 0.1217, 0.3728, 0.038], ["Si", 0.3795, 0.1227, 0.0362], ["Si", 0.1221, 0.8698, 0.0364], ["Si", 0.3723, 0.6286, 0.0374], ["Si", 0.63, 0.3721, 0.0432], ["Si", 0.8725, 0.1243, 0.0361], ["Si", 0.6208, 0.8728, 0.0371], ["Si", 0.8735, 0.6245, 0.04], ["Si", 0.9722, 0.2764, 0.9995], ["Si", 0.2675, 0.9782, 0.0004], ["Si", 0.9697, 0.7647, 0.9995], ["Si", 0.2739, 0.4729, 0.0025], ["Si", 0.4948, 0.274, 0.0025], ["Si", 0.7658, 0.9757, 0.9994], ["Si", 0.4719, 0.7741, 0.9985], ["Si", 0.7667, 0.4775, 0.0051], ["O", 0.83, 0.4586, 0.8229], ["O", 0.7369, 0.9373, 0.8447], ["O", 0.2438, 0.3763, 0.7944], ["O", 0.6263, 0.6234, 0.3973], ["O", 0.4933, 0.231, 0.6904], ["O", 0.2805, 0.7349, 0.5204], ["Ga", 0.2866, 0.8886, 0.6282], ["O", 0.8189, 0.4289, 0.6415], ["O", 0.0909, 0.5831, 0.8337], ["O", 0.2346, 0.4885, 0.9582], ["Nb", 0.3858, 0.3679, 0.6868], ["O", 0.4758, 0.9783, 0.7283], ["O", 0.2442, 0.4094, 0.5715], ["O", 0.4837, 0.4459, 0.4203], ["O", 0.4336, 0.3208, 0.8822], ["O", 0.4767, 0.475, 0.9324], ["O", 0.2914, 0.7921, 0.4382], ["O", 0.6816, 0.1764, 0.8942], ["O", 0.3177, 0.3433, 0.6407], ["Ga", 0.3421, 0.6513, 0.6843], ["O", 0.987, 0.5683, 0.4191], ["O", 0.7618, 0.689, 0.918], ["O", 0.1222, 0.1134, 0.3955], ["O", 0.1347, 0.9569, 0.5269], ["Nb", 0.7232, 0.0133, 0.9041], ["O", 0.842, 0.9422, 0.7003], ["O", 0.1622, 0.3267, 0.8956], ["Ga", 0.0415, 0.924, 0.8838], ["O", 0.9644, 0.5477, 0.7042], ["Nb", 0.9814, 0.9669, 0.7275], ["O", 0.1614, 0.165, 0.6057], ["Ga", 0.7201, 0.8332, 0.6839], ["O", 0.2854, 0.5682, 0.8873], ["O", 0.89, 0.9668, 0.9038], ["Nb", 0.5773, 0.3189, 0.9099], ["O", 0.063, 0.3468, 0.6579], ["O", 0.3859, 0.6959, 0.735], ["O", 0.7972, 0.7138, 0.6583], ["O", 0.6236, 0.748, 0.7197], ["O", 0.3698, 0.8772, 0.9861], ["Nb", 0.4598, 0.0974, 0.4836], ["O", 0.4983, 0.3431, 0.5595], ["O", 0.8726, 0.8752, 0.9897], ["O", 0.2928, 0.1779, 0.5402], ["O", 0.5676, 0.1014, 0.5261], ["O", 0.3433, 0.9454, 0.5804], ["Nb", 0.3353, 0.4176, 0.4471], ["O", 0.247, 0.2916, 0.4233], ["Nb", 0.6035, 0.6004, 0.9271], ["Nb", 0.2134, 0.0389, 0.566], ["Ga", 0.8202, 0.56, 0.6735], ["O", 0.5108, 0.0431, 0.4348], ["O", 0.3289, 0.6308, 0.8133], ["Ga", 0.1675, 0.3345, 0.6128], ["O", 0.8668, 0.94, 0.7734], ["O", 0.1005, 0.7658, 0.8945], ["Nb", 0.5818, 0.8182, 0.8481], ["O", 0.0181, 0.9259, 0.8305], ["Nb", 0.3416, 0.3474, 0.5357], ["O", 0.7101, 0.0161, 0.9577], ["Nb", 0.2229, 0.8407, 0.4904], ["Nb", 0.2964, 0.5252, 0.774], ["Nb", 0.8815, 0.3028, 0.6127], ["Ga", 0.4173, 0.8506, 0.7576], ["O", 0.7053, 0.7318, 0.8202], ["O", 0.3904, 0.38, 0.0015], ["O", 0.1379, 0.06, 0.8894], ["Ga", 0.9748, 0.4569, 0.8459], ["O", 0.2545, 0.557, 0.4229], ["Nb", 0.1019, 0.4183, 0.7038], ["O", 0.132, 0.7512, 0.3858], ["Nb", 0.9827, 0.7484, 0.427], ["Nb", 0.1182, 0.2489, 0.7897], ["Nb", 0.9299, 0.6695, 0.9079], ["O", 0.9778, 0.9233, 0.4145], ["Nb", 0.5925, 0.2006, 0.5711], ["O", 0.6889, 0.5352, 0.9706], ["O", 0.5615, 0.2573, 0.961], ["O", 0.6629, 0.1693, 0.3981], ["O", 0.049, 0.8118, 0.7291], ["O", 0.0261, 0.3015, 0.8287], ["O", 0.3474, 0.0096, 0.6598], ["O", 0.1989, 0.0376, 0.964], ["O", 0.7541, 0.2584, 0.5769], ["O", 0.0566, 0.7659, 0.4721], ["O", 0.2453, 0.8514, 0.8414], ["O", 0.3153, 0.4708, 0.4974], ["Ga", 0.0635, 0.073, 0.6404], ["O", 0.5418, 0.6835, 0.8782], ["O", 0.7062, 0.5057, 0.7084], ["O", 0.8068, 0.7519, 0.4246], ["O", 0.9049, 0.7402, 0.8596], ["O", 0.6109, 0.5555, 0.7782], ["O", 0.4139, 0.2647, 0.4789], ["O", 0.423, 0.4602, 0.7433], ["O", 0.011, 0.3578, 0.5862], ["O", 0.9147, 0.1484, 0.6326], ["O", 0.2481, 0.3132, 0.7149], ["O", 0.0246, 0.2243, 0.959], ["O", 0.8533, 0.3641, 0.3977], ["O", 0.0661, 0.0784, 0.771], ["Nb", 0.574, 0.585, 0.7279], ["O", 0.3444, 0.978, 0.4906], ["Nb", 0.2091, 0.679, 0.8554], ["O", 0.9608, 0.5098, 0.896], ["O", 0.5768, 0.9265, 0.8927], ["O", 0.4855, 0.8535, 0.8064], ["O", 0.6759, 0.449, 0.8981], ["O", 0.541, 0.1379, 0.6136], ["Nb", 0.1845, 0.9769, 0.8075], ["Ga", 0.0009, 0.6579, 0.7433], ["Ga", 0.759, 0.5814, 0.8001], ["O", 0.142, 0.5655, 0.753], ["O", 0.9932, 0.6971, 0.9591], ["O", 0.8685, 0.3795, 0.9882], ["O", 0.0398, 0.3271, 0.7471], ["O", 0.1296, 0.9422, 0.6131], ["O", 0.8858, 0.6871, 0.78], ["O", 0.3232, 0.7413, 0.644], ["Nb", 0.8564, 0.845, 0.8157], ["O", 0.525, 0.7187, 0.9588], ["O", 0.3077, 0.2473, 0.9433], ["O", 0.4716, 0.5326, 0.6793], ["O", 0.2431, 0.1338, 0.8145], ["Nb", 0.4926, 0.0507, 0.6815], ["O", 0.6158, 0.9502, 0.6638], ["Nb", 0.161, 0.1716, 0.9295], ["Nb", 0.3, 0.4094, 0.9134], ["O", 0.2597, 0.91, 0.7666], ["O", 0.0733, 0.0516, 0.691], ["O", 0.2292, 0.5246, 0.6858]]}, "definitions": "The barrier for holes is the channel's valence edge less the insulator's, and that for electrons is the insulator's conduction edge less the channel's. By our own rule, the glass's valence edge passes over one filled level for every 20 anions, which in oxides usually puts it 0.2 to 0.7 eV under the highest, and with nitrogen can put it further. Its conduction edge passes over up to as many empty levels that are spread over fewer than ten atoms.", "run_times": ["r²SCAN and HSE06 on the channel's crystal in our DFT code (8 atoms): 26 s on 16 vCPUs (Intel Xeon).", "melt, quench and vibrations of the glass with PET-MAD, 6 runs (96 atoms): 2,056 to 3,158 s each on 4 vCPUs (AMD EPYC).", "r²SCAN relaxation of the glass in our DFT code, 6 runs (96 atoms): 209 to 588 s each on 16 vCPUs (AMD EPYC, Intel Xeon).", "levels of the glass in our DFT code, once with HSE06 and twice with dielectric-dependent PBE0, 6 runs (96 atoms): 271 to 577 s each on 16 vCPUs (AMD EPYC, Intel Xeon).", "melt and quench of the insulator on the channel with PET-MAD, 10 runs (219 atoms): 1,063 to 1,536 s each on 16 vCPUs (AMD EPYC).", "r²SCAN relaxation of the stack in our DFT code, 10 runs (219 atoms): 153 to 436 s each on 16 vCPUs (AMD EPYC, Intel Xeon)."]}